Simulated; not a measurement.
{"title": "Later ligand exchange, on amorphous SiO₂ with 4.1 OH per nm²: first SiH(NMe₂)₃ binds at O–H and loses NMe₂ as HNMe₂; and in this step the grafted group loses NMe₂ as HNMe₂ to another O–H", "sort": "later ligand exchange", "process": "Steps of this sort occur in a precursor's half-cycle of atomic layer deposition. These molecules and this surface are one of many combinations that were calculated for comparison, and need not be a working process.", "equation": "O–H* + O–SiH(NMe₂)₂* → (O)₂SiH(NMe₂)* + HNMe₂", "notation": "A star marks what is bound to the surface. The atoms before a grafted atom count the surface's hydrogens that its ligands have taken, and it may be bonded to more. NMe₂ is dimethylamido.", "surface": "amorphous SiO₂ with 4.1 OH per nm², carrying the product of O–H* + SiH(NMe₂)₃ → O–SiH(NMe₂)₂* + HNMe₂. Its Si atom is bonded to one O of the face's own", "molecules": ["SiH(NMe₂)₃, tris(dimethylamino)silane (3DMAS)", "HNMe₂, dimethylamine"], "series": [{"series": "on several surfaces: first SiH(NMe₂)₃ binds at X–H and loses NMe₂ as HNMe₂; and in this step the grafted group loses NMe₂ as HNMe₂ to another X–H", "what_changes": "the surface", "here": "amorphous SiO₂ with 4.1 OH per nm²"}, {"series": "on amorphous SiO₂ with 4.1 OH per nm²: first SiHL₃ binds at O–H and loses L as HL; and in this step the grafted group loses L as HL to another O–H", "what_changes": "the ligand L", "here": "NMe₂"}, {"series": "on amorphous SiO₂ with 4.1 OH per nm²: first a precursor of Si binds at O–H and loses NMe₂ as HNMe₂; and in this step the grafted group loses NMe₂ as HNMe₂ to another O–H", "what_changes": "the rest of the precursor", "here": "SiH(NMe₂)₃"}, {"series": "on amorphous SiO₂ with 4.1 OH per nm²: SiH(NMe₂)₃ loses one NMe₂ after another, the first as it arrives from the gas", "what_changes": "the number of ligands already lost", "here": 1}], "method": {"slab": "The slab was cut from a glass that the learned potential PET-MAD-S 1.6 quenched from the melt, and that r²SCAN+rVV10 relaxed to zero stress. Its lower part is held, and the cut bonds there are capped with H or OH. That potential chose which silanols to condense, and annealed the top, and r²SCAN+rVV10 then chose among several forms. This is one patch of 1.5 nm² of one glass, whose sites differ from each other and from other patches'. It has strained small rings, and hollows about 5 Å deep. The first exchange was kept to silanols with another Si's within 3.2 Å, so that a second is in reach. For this record DFT relaxed all but the 34 held atoms of the slab's 120 (Si₃₀C₄H₂₄N₂O₆₀), in a periodic cell of 12.05 by 12.04 Å at 91° (1.45 nm²) that is 27.5 Å high.", "dft": "Plane-wave PAW DFT in our DFT code, with a cutoff of 540 eV (around which the plane waves fade out), the Γ point alone, Gaussian smearing of 0.01 eV and a dipole correction. Each gas is one molecule in a box, at the same cutoff. Structures were converged on r²SCAN+rVV10's own forces, to 0.03 eV/Å unless a doubt says otherwise, by our optimiser, in which a learned potential only chooses the next point. Each energy is then a single point with a search for lower electronic states, magnetic ones included. The values in HSE06-D3(BJ), rev-vdW-DF2, RPBE and ωB97M-V are such single points on r²SCAN+rVV10's structures, and not those methods' own minima or saddles. RPBE has no dispersion term, so can put a state that dispersion binds, as it does a large adsorbed molecule, far too high.", "search": "Paths were searched with the potential PET-MAD (PET-MAD-S 1.6, learned from r²SCAN without spin), with D3(BJ) added. From 4 choices of reacting atoms it relaxed 224 poses with the bonds half made, tried to climb from 32 of them to saddles, and drove the bonds from 20 other starts, and found 42 paths, repeats included. A second learned potential made 183 further searches for saddles. The path that is given began as the second potential's proposal. 8 of the lowest paths were then tried in DFT. The record gives one that runs downhill from the gas if there is one, and otherwise the lowest, preferring those without side reactions. Each saddle has a negative curvature in DFT, and was followed down on both sides. A lower path, or another reaction altogether, may exist.", "clusters": "A value “on a cluster” is the slab's in ωB97M-V, plus the named method's less ωB97M-V's on C2H14N2O2Si2, which is cut from each structure around the reacting atoms, with H on its 6 cut bonds. A gas is its own cluster. Those runs are our DFT code's, all-electron and scalar-relativistic, with the functionals in x2c-TZVPPall with added diffuse functions, and with no counterpoise correction. CCSD(T) is on restricted Hartree–Fock orbitals, with a frozen core and frozen natural orbitals, in x2c-TZVPPall, and MP2 adds the step to x2c-QZVPPall with diffuse functions, without extrapolating. Whatever the cluster leaves out, such as most of a molecule's binding by dispersion, stays the hybrid's. As a test of the cut, the change from r²SCAN+rVV10 to ωB97M-V in the barrier differs by 0.03 eV between cluster and slab, or 5% of that value.", "zero_point_terms": "They are harmonic, from the vibrations of 16 atoms at and around the reacting bonds, with all the others held. Each is for r²SCAN+rVV10's own states, and needn't suit a method whose value is between others.", "warnings": "The optimiser's points go through the program's interface for dynamics, which can warn of a trajectory's energy whenever the search jumps to an unrelated structure. A real change of electronic state at a given structure shows against its single point, and is then listed as a doubt."}, "known_errors": ["This sort of step missed our check against measurements. Against 4 measured apparent activation energies, of silanes with silica's OH and of water with Al–CH₃, with zero-point terms added, r²SCAN+rVV10 was off by 0.27 eV on average (31% of their mean size), and too low in 2. On the same structures the error was 0.26 eV (30%) in HSE06-D3(BJ), 0.28 eV (33%) in rev-vdW-DF2, 0.48 eV (56%) in RPBE. Of 5 differences over 0.3 eV between those cases, r²SCAN+rVV10 had the right sign in 3, and was off by 0.45 eV (55%) on average. One reference was measured in supercritical CO₂, and one is our slope through two measured rates. No barrier of a metal precursor, or on a nitride, was checked. As a rough test of energies, one molecule's ligand exchanges in r²SCAN+rVV10 released this share of a whole cycle's measured heat, which includes the film's condensation: 72% for Al₂O₃.", "In 97 random steps of this kind, searched with one potential, a second search with twice the tries found a path more than 0.1 eV lower, or one with no barrier, in 16, where barriers averaged 0.9 eV. Three slower ones hadn't ended, and neither search can find a mechanism that wasn't among its routes.", "On our structures, mostly of non-metals, VASP's single points repeated 133 of r²SCAN+rVV10's barriers to 0.008 eV on average (1% of their mean size), and 159 reaction energies to 0.012 eV (1%). A finer k-mesh moved such values by under 0.01 eV on average (under 1%), and by 0.17 eV at most.", "Energies are electronic ones, extrapolated to no smearing, with no zero-point, thermal or entropy terms and no spin–orbit coupling. They hold for this slab and coverage, and the slab's size wasn't varied for this case."], "reacting_bonds": {"site_and_mechanism": "at an OH bonded to one Si, with that group's own hydrogen", "bonds_to_form": ["H97–N113", "Si101–O96"], "bonds_to_break": ["O96–H97"], "bonds_free_to_break_or_stay": ["Si101–N113"]}, "outcome": "Two saddles were found on the path.", "values": [{"quantity": "barrier", "definition": "The energy of saddle 1 less that of the surface before the step. It's the path's largest rise from a minimum to a later saddle. The path itself starts 0.12 eV above the latter, and no barrier between those two was calculated.", "eV": {"r²SCAN+rVV10": 0.53, "CCSD(T) on a cluster": 0.58, "HSE06-D3(BJ)": 0.61, "rev-vdW-DF2": 0.52, "RPBE": 0.48, "ωB97M-V": 0.55}, "agreement": "The slab's 4 methods with dispersion span 0.09 eV, or 17% of r²SCAN+rVV10's value.", "zero_point_term_to_add_eV": {"r²SCAN+rVV10": 0.06}}, {"quantity": "reverse barrier", "definition": "The energy of saddle 1 less that of the path's end. It's the largest such rise on the way back from the path's end.", "eV": {"r²SCAN+rVV10": 0.65, "CCSD(T) on a cluster": 0.76, "HSE06-D3(BJ)": 0.72, "rev-vdW-DF2": 0.58, "RPBE": 0.79, "ωB97M-V": 0.71}, "agreement": "The slab's 4 methods with dispersion span 0.14 eV, or 22% of r²SCAN+rVV10's value.", "zero_point_term_to_add_eV": {"r²SCAN+rVV10": 0.04}}, {"quantity": "reaction energy", "definition": "The energy of the products apart less that of the surface before the step. It's negative where the step releases energy. The surface after was relaxed from this path's end, and may not be in its lowest form.", "eV": {"r²SCAN+rVV10": 0.28, "CCSD(T) on a cluster": 0.24, "HSE06-D3(BJ)": 0.3, "rev-vdW-DF2": 0.31, "RPBE": -0.44, "ωB97M-V": 0.25}, "agreement": "The slab's 4 methods with dispersion agree on the sign, and span 0.06 eV, or 21% of r²SCAN+rVV10's value. RPBE, without dispersion, has the opposite sign to r²SCAN+rVV10.", "zero_point_term_to_add_eV": {"r²SCAN+rVV10": -0.01}}, {"quantity": "reaction energy before anything leaves", "definition": "The energy of the path's end less that of the surface before the step.", "eV": {"r²SCAN+rVV10": -0.12, "CCSD(T) on a cluster": -0.17, "HSE06-D3(BJ)": -0.11, "rev-vdW-DF2": -0.06, "RPBE": -0.3, "ωB97M-V": -0.16}, "agreement": "The slab's 4 methods with dispersion agree on the sign, and span 0.10 eV, or 83% of r²SCAN+rVV10's value. RPBE, without dispersion, has the same sign as r²SCAN+rVV10.", "zero_point_term_to_add_eV": {"r²SCAN+rVV10": 0.02}}, {"quantity": "desorption energy of what leaves", "definition": "The energy of the products apart less that of the path's end. It includes the surface's relaxation afterwards, and no barrier to it was searched for.", "eV": {"r²SCAN+rVV10": 0.4, "CCSD(T) on a cluster": 0.41, "HSE06-D3(BJ)": 0.42, "rev-vdW-DF2": 0.37, "RPBE": -0.13, "ωB97M-V": 0.42}, "agreement": "The slab's 4 methods with dispersion agree on the sign, and span 0.05 eV, or 12% of r²SCAN+rVV10's value. RPBE, without dispersion, has the opposite sign to r²SCAN+rVV10.", "zero_point_term_to_add_eV": {"r²SCAN+rVV10": -0.04}}], "notes": ["A separate search over sites and conformers found no product of this equation alone that lies more than 0.05 eV below this path's.", "No rate is given, since the barrier or the vibrations that were calculated don't support one."], "states": {"about": "All of these are r²SCAN+rVV10's, unless a key names another method. An atom's number is its place in the cell, and a bonded neighbour is any atom within about 1.3 times the sum of the covalent radii, which at a saddle can be a mere contact. Energies count from the surface before the step, with any arriving gas far away. An imaginary wavenumber is from DFT's curvature along a direction that the optimiser's model gave, so its size is a lower limit. Stiff vibrations are the harmonic ones above 1300 cm⁻¹, of the atoms around the reacting bonds alone. A slab's gap and edges are those of the whole thin slab at its k-points, surface states and underside included, so they aren't the material's own. Where a molecule has no bound empty level, its LUMO is a state of its box. The dipole is the whole cell's, and is positive where its positive end is on top.", "in_order": [{"state": "the surface before the step", "is": "a minimum", "energy_eV": 0.0, "lengths_Å": {"H97–N113": 4.7, "Si101–O96": 4.25, "O96–H97": 0.97, "Si101–N113": 1.69}, "bonded_neighbours_Å": {"O96": "H97 0.97, Si72 1.63", "H97": "O96 0.97", "Si101": "H102 1.48, O100 1.67, N113 1.69, N104 1.74", "N113": "C112 1.46, C114 1.46, Si101 1.69"}, "bader_charges_e": {"O96": -1.45, "H97": 0.62, "Si101": 3.14, "N113": -1.58}, "gap_eV": {"r²SCAN+rVV10": 4.26, "HSE06-D3(BJ)": 5.17}, "band_edges_from_the_vacuum_eV": {"r²SCAN+rVV10": {"highest_filled": -5.82, "lowest_empty": -1.55}, "HSE06-D3(BJ)": {"highest_filled": -6.49, "lowest_empty": -1.32}}, "dipole_e_Å": -0.21}, {"state": "the path's start", "is": "a minimum", "energy_eV": 0.12, "lengths_Å": {"H97–N113": 1.82, "Si101–O96": 3.16, "O96–H97": 1.0, "Si101–N113": 1.73}}, {"state": "saddle 1", "is": "a saddle", "energy_eV": 0.53, "lengths_Å": {"H97–N113": 1.04, "Si101–O96": 2.4, "O96–H97": 1.8, "Si101–N113": 1.88}, "angles_deg": {"O96–H97–N113": 124, "Si101–N113–H97": 98, "H97–O96–Si101": 64, "N113–Si101–O96": 72}, "imaginary_wavenumber_per_cm": 104, "bonded_neighbours_Å": {"O96": "Si72 1.58", "H97": "N113 1.04", "Si101": "H102 1.46, O100 1.61, N104 1.72, N113 1.88", "N113": "H97 1.04, C112 1.48, C114 1.48, Si101 1.88"}, "bader_charges_e": {"O96": -1.58, "H97": 0.48, "Si101": 3.12, "N113": -1.35}, "gap_eV": {"r²SCAN+rVV10": 4.89, "HSE06-D3(BJ)": 5.58}, "dipole_e_Å": 0.68}, {"state": "intermediate 1", "is": "a minimum", "energy_eV": 0.32, "lengths_Å": {"H97–N113": 1.02, "Si101–O96": 1.84, "O96–H97": 2.34, "Si101–N113": 1.94}}, {"state": "saddle 2", "is": "a saddle", "energy_eV": 0.39, "lengths_Å": {"H97–N113": 1.02, "Si101–O96": 1.8, "O96–H97": 2.18, "Si101–N113": 2.08}, "angles_deg": {"O96–H97–N113": 96, "Si101–N113–H97": 105, "H97–O96–Si101": 79, "N113–Si101–O96": 80}, "imaginary_wavenumber_per_cm": 52, "bonded_neighbours_Å": {"O96": "Si72 1.61, Si101 1.80", "H97": "N113 1.02", "Si101": "H102 1.48, O100 1.65, O96 1.80, N104 1.76, N113 2.08", "N113": "H97 1.02, C114 1.48, C112 1.48, Si101 2.08"}, "bader_charges_e": {"O96": -1.66, "H97": 0.41, "Si101": 3.16, "N113": -1.2}, "gap_eV": {"r²SCAN+rVV10": 3.97, "HSE06-D3(BJ)": 4.83}, "dipole_e_Å": 0.27}, {"state": "the path's end", "is": "a minimum", "energy_eV": -0.12, "lengths_Å": {"H97–N113": 1.01, "Si101–O96": 1.66, "O96–H97": 3.81, "Si101–N113": 4.37}, "bonded_neighbours_Å": {"O96": "Si72 1.62, Si101 1.66", "H97": "N113 1.01", "Si101": "H102 1.47, O100 1.64, O96 1.66, N104 1.68", "N113": "H97 1.01, C114 1.45, C112 1.46"}, "bader_charges_e": {"O96": -1.68, "H97": 0.35, "Si101": 3.2, "N113": -1.04}, "gap_eV": {"r²SCAN+rVV10": 3.65, "HSE06-D3(BJ)": 4.6}, "dipole_e_Å": -0.33}, {"state": "the surface after the step", "is": "a minimum", "lengths_Å": {"Si101–O96": 1.66}, "stiff_vibrations_per_cm": [2330], "bonded_neighbours_Å": {"O96": "Si72 1.63, Si101 1.66", "Si101": "H102 1.47, O100 1.63, O96 1.66, N104 1.68"}, "bader_charges_e": {"O96": -1.68, "Si101": 3.19}, "gap_eV": {"r²SCAN+rVV10": 4.31, "HSE06-D3(BJ)": 5.22}, "band_edges_from_the_vacuum_eV": {"r²SCAN+rVV10": {"highest_filled": -5.89, "lowest_empty": -1.58}, "HSE06-D3(BJ)": {"highest_filled": -6.6, "lowest_empty": -1.38}}, "dipole_e_Å": -0.26}, {"state": "the leaving gas", "is": "a molecule of C₂H₇N", "lengths_Å": {"H97–N113": 1.01}, "bonded_neighbours_Å": {"H97": "N113 1.01", "N113": "H97 1.01, C112 1.45, C114 1.45"}, "bader_charges_e": {"H97": 0.34, "N113": -1.03}, "homo_lumo_gap_eV": {"r²SCAN+rVV10": 5.15, "HSE06-D3(BJ)": 5.6}}]}, "structures": {"about": "Positions in Å of the reacting groups and the atoms that hold them, with the vacuum along +z. The slab is periodic in its plane, so two bonded atoms may be printed a cell apart. The minima and saddles are r²SCAN+rVV10's.", "the path's start": "Si72 8.18 6.53 14.77; O96 8.07 5.24 15.74; H97 8.66 5.27 16.54; O100 11.44 5.20 15.68; Si101 10.85 4.08 16.68; H102 9.89 3.16 16.04; N104 12.18 3.12 17.19; C112 10.37 6.13 18.49; N113 9.87 4.91 17.85; C114 8.98 4.15 18.72; H115 11.07 6.66 17.84; H116 10.89 5.90 19.43; H117 9.54 6.80 18.72; H118 9.48 3.84 19.65; H119 8.11 4.76 18.99; H120 8.61 3.26 18.20", "saddle 1": "Si72 8.26 6.33 14.73; O96 8.51 5.04 15.61; H97 8.79 5.64 17.29; O100 11.27 5.36 15.79; Si101 10.51 4.27 16.70; H102 9.76 3.09 16.29; N104 11.80 3.57 17.60; C112 10.24 6.29 18.66; N113 9.48 5.24 17.95; C114 8.74 4.35 18.88; H115 10.71 6.95 17.93; H116 11.01 5.82 19.27; H117 9.57 6.87 19.29; H118 9.45 3.84 19.53; H119 8.06 4.95 19.48; H120 8.18 3.63 18.29", "saddle 2": "Si72 8.35 6.35 14.68; O96 8.65 5.00 15.50; H97 8.29 6.22 17.27; O100 11.18 5.46 15.92; Si101 10.01 4.49 16.57; H102 9.81 3.15 15.97; N104 10.90 3.77 17.90; C112 9.82 6.94 18.38; N113 9.03 5.81 17.84; C114 8.36 5.06 18.92; H115 10.29 7.48 17.57; H116 10.58 6.56 19.05; H117 9.16 7.62 18.94; H118 9.11 4.65 19.59; H119 7.69 5.72 19.49; H120 7.77 4.25 18.49", "the path's end": "Si72 8.29 6.47 14.69; O96 8.55 5.13 15.58; H97 9.09 8.79 16.50; O100 11.11 5.49 15.90; Si101 9.89 4.49 16.33; H102 10.12 3.16 15.75; N104 9.77 4.33 17.99; C112 10.36 9.73 17.77; N113 9.41 8.68 17.46; C114 8.25 8.71 18.34; H115 11.16 9.74 17.03; H116 10.81 9.53 18.75; H117 9.91 10.73 17.81; H118 8.56 8.46 19.36; H119 7.76 9.70 18.38; H120 7.52 7.98 18.01"}, "run_times": ["search for the lowest product with the learned potential PET-MAD and D3(BJ), 2 runs (120 to 130 atoms): 902 to 1,053 s each on 16 vCPUs (AMD EPYC).", "first guesses at the step's saddles with the learned potential PET-MAD and D3(BJ), 2 runs (120 to 130 atoms): 721 to 1,079 s each on 16 vCPUs (AMD EPYC).", "relaxations with a learned potential, and not DFT, 2 runs (110 to 120 atoms): 22 to 83 s each on one shared H100.", "checks of the proposed structures with the learned potential PET-MAD and D3(BJ), 3 runs (120 to 130 atoms): 76 to 224 s each on 8 vCPUs (AMD EPYC, Intel Xeon).", "r²SCAN+rVV10 relaxation in our DFT code, with the learned potential PET-MAD choosing the steps, 11 runs (101 to 120 atoms): 56 to 130 s each on 16 vCPUs (AMD EPYC, Intel Xeon).", "r²SCAN+rVV10 single point in our DFT code, with a search for lower electronic states, 16 runs (101 to 120 atoms): 40 to 98 s each on 16 vCPUs (AMD EPYC, Intel Xeon).", "r²SCAN+rVV10 relaxation of a molecule in our DFT code, with the learned potential PET-MAD choosing the steps, 3 runs (10 to 29 atoms): 26 to 47 s each on 8 vCPUs (AMD EPYC).", "r²SCAN+rVV10 single point of a molecule in our DFT code, with a search for lower electronic states, 3 runs (10 to 29 atoms): 25 to 45 s each on 8 vCPUs (AMD EPYC).", "search for the step's paths with the learned potential PET-MAD and D3(BJ) (120 atoms): 6,829 s on 16 vCPUs (AMD EPYC).", "searches for saddles and their ends with a learned potential, and not DFT, 3 runs (120 atoms): 21 to 60 s each on one shared H100.", "turning groups about their bonds, with no energies: 3 s on 4 vCPUs (AMD EPYC).", "r²SCAN+rVV10 search for saddles and their ends in our DFT code, with the learned potential PET-MAD choosing the steps, 2 runs (120 atoms): 1,263 to 1,789 s each on 16 vCPUs (AMD EPYC).", "rev-vdW-DF2 single point of a molecule in our DFT code, with a search for lower electronic states (10 atoms): 22 s on 8 vCPUs (AMD EPYC).", "RPBE single point of a molecule in our DFT code, with a search for lower electronic states (10 atoms): 12 s on 8 vCPUs (AMD EPYC).", "HSE06-D3(BJ) single point of a molecule in our DFT code, with a search for lower electronic states (10 atoms): 28 s on 8 vCPUs (AMD EPYC).", "ωB97M-V single point of a molecule in our DFT code, with a search for lower electronic states (10 atoms): 64 s on 8 vCPUs (AMD EPYC).", "rev-vdW-DF2 single point in our DFT code, with a search for lower electronic states (120 atoms): 64 s on 16 vCPUs (Intel Xeon).", "RPBE single point in our DFT code, with a search for lower electronic states (120 atoms): 35 s on 16 vCPUs (AMD EPYC).", "HSE06-D3(BJ) single point in our DFT code, with a search for lower electronic states (120 atoms): 15 s on one H200.", "ωB97M-V single point in our DFT code, with a search for lower electronic states (120 atoms): 29 s on one H200.", "rev-vdW-DF2 single points on 4 structures in our DFT code, with a search for lower electronic states (120 atoms): 195 s on 16 vCPUs (AMD EPYC).", "RPBE single points on 4 structures in our DFT code, with a search for lower electronic states (120 atoms): 133 s on 16 vCPUs (AMD EPYC).", "HSE06-D3(BJ) single points on 4 structures in our DFT code, with a search for lower electronic states (120 atoms): 48 s on one H200.", "ωB97M-V single points on 4 structures in our DFT code, with a search for lower electronic states (120 atoms): 90 s on one H200.", "r²SCAN+rVV10 force constants by finite differences in our DFT code, 5 runs (110 to 120 atoms): 394 to 1,237 s each on 16 vCPUs (AMD EPYC, Intel Xeon).", "r²SCAN+rVV10 force constants by finite differences in our DFT code (10 atoms): 236 s on 8 vCPUs (AMD EPYC).", "single points of a molecule or a capped cluster in HSE06-D3(BJ), ωB97M-V, r²SCAN+rVV10, in a triple-zeta basis, in our DFT code, 6 runs (10 to 22 atoms): 8 to 23 s each on 8 vCPUs (AMD EPYC).", "CCSD(T) of a molecule or a capped cluster in a triple-zeta basis, with MP2 in a quadruple-zeta one, in our DFT code, 4 runs (22 atoms): 80 to 227 s each on 16 vCPUs (AMD EPYC, Intel Xeon).", "CCSD(T) of a molecule or a capped cluster in a triple-zeta basis, with MP2 in a quadruple-zeta one, in our DFT code, 2 runs (10 to 12 atoms): 19 to 63 s each on 8 vCPUs (AMD EPYC)."]}